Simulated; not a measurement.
{"formula": "Ca2CuAl7", "space_group": "P-4m2", "property": "orbital make-up of the electronic states", "method": {"name": "r²SCAN, with Löwdin's projections of the states", "program": "our DFT code", "known_error": "In our tests on 61 crystals, our DFT code and VASP agreed within 0.05 eV on a centre and 1 point on a share nine times in ten, but another choice of orbitals often changes a share by 10 to 60% of itself, and typically moves a centre by 0.1 eV, or by 0.3 for an early metal's d and 0.7 for a metal's p."}, "notes": ["Our DFT code projects the states on free atoms' orbitals, made orthogonal by Löwdin's method, and our own script averages over energy, so counts and shares are approximate.", "A shell's centre is the mean energy of the middle 80% of its filled states, over all its element's atoms, and its marks are the means around their 10% and 90% points. Its count includes its share of the bonds, so a formally empty shell has one too.", "Energies are from the Fermi level, and states are counted down to −12 eV, or −17 for Al 3p. A shell may have gaps between its marks, so its centre is a mean and needn't be a level. Weight in a distant band can pull a mark far out, and the centre too.", "Densities of states are of both spins, and are converged to about 5%, except beside narrow peaks and in dips. Those at the Fermi level are averaged over about 0.1 eV, so beside a steep edge they take in its tail.", "The rest of the states lies in shells that aren't named, such as most elements' outer s, or in no orbital, as between the atoms. Most metals' empty p shells aren't projected on, so their neighbours' counts and shares take in part of that weight.", "The empty d shell of Ca is projected on for the shares, and not for the counts.", "The d shell of Ca is wide enough to take in part of the neighbours' states, so its weight at the Fermi level can be too high."], "values": {"filled_shells": {"Cu 3d": {"electrons_per_atom": 9.7, "centre_eV": -3.26, "lower_mark_eV": -3.8, "upper_mark_eV": -2.4}, "Al 3p": {"electrons_per_atom": 2.5, "centre_eV": -3.08, "lower_mark_eV": -6.9, "upper_mark_eV": -0.8}}, "states_at_the_fermi_level_per_eV_per_atom": 0.23, "mean_states_per_eV_per_atom_in_ranges_from_the_fermi_level": {"−1.5 to 0 eV": 0.39, "−0.3 to 0 eV": 0.24, "0 to 0.3 eV": 0.2, "0 to 1.5 eV": 0.36}, "shares_at_the_fermi_level_percent": {"Al 3p": 57, "Ca 3d": 23, "Cu 3d": 3, "the rest": 16}, "states_at_the_fermi_level_per_eV_per_atom_of_its_element": {"Ca 3d": 0.27, "Cu 3d": 0.074, "Al 3p": 0.19}}, "structure": {"cell": {"a": 4.208, "c": 11.324}, "sites": [["Ca", "2g", 0, 0.5, 0.2387], ["Cu", "1a", 0, 0, 0], ["Al", "1b", 0.5, 0.5, 0], ["Al", "1c", 0.5, 0.5, 0.5], ["Al", "1d", 0, 0, 0.5], ["Al", "2g", 0, 0.5, 0.6437], ["Al", "2g", 0, 0.5, 0.8712]], "relaxed_in": "r²SCAN", "starting_structure": "a calculated one from the Alexandria database"}, "ground_state": {"method": "r²SCAN", "program": "our DFT code", "energy_above_hull_meV_per_atom": 50, "magnetic_order": "none"}, "notes_on_the_results": {"notes": ["Within 1.5 eV of the Fermi level the density of states, per eV and atom and averaged over about 0.1 eV, is highest (0.56) at +1.20 eV. Within 1.5 eV of the Fermi level it is lowest (0.19) at +0.15 eV."]}, "run_times": {"this_property": ["Our DFT code, r²SCAN single point with density of states, 2 runs (10 atoms, 324 k-points, 1,536-point k-mesh for the density of states): 19 to 20 s each on 16 vCPUs (AMD EPYC).", "Of these, the runs added for the analysis of the shells (methods run: r²SCAN) used 5.1 vCPU-minutes.", "Of these, the runs added for the analysis of the Fermi level (methods run: r²SCAN) used 5.3 vCPU-minutes.", "A calculation may also rest on runs that weren't added for it."]}}